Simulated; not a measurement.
{"formula": "(NH4)2Cd3(SO4)3(OH)2·2H2O", "space_group": "Cmc2_1", "property": "electric field gradients and quadrupole couplings", "method": {"name": "r²SCAN+rVV10", "program": "dft", "known_error": "In our tests on 74 crystals, 83 quadrupole couplings of various elements lay typically 10% from the measured ones, and within 25% four times in five, though small ones can be far off."}, "notes": ["The gradients are for atoms at rest. Vzz is the tensor's principal value of largest size. A coupling is the size of eQVzz/h, for the isotope's tabulated quadrupole moment Q (Stone, IAEA, INDC(NDS)-0833, 2021). A site's number counts its element's sites in the structure's order.", "Our tests had no ²H, and no ¹⁴N in a molecule. Where water or a CH₃, NH₃ or NH₄ group turns, a measured coupling is an average, and can be far smaller.", "The remaining notes are on the crystal's structure and ground state.", "The gap in r²SCAN+rVV10 is typically 20 to 30% too narrow, by our tests."], "caution": "Some of these results are doubtful; see the notes after them.", "values": {"sites": {"N": {"Vzz_1e21_V_per_m2": -0.31, "asymmetry": 0.91, "Vzz_axis": "towards a neighbouring H", "isotope": "14N", "quadrupole_coupling_size_MHz": 0.154, "highest_NQR_line_MHz": 0.15}, "H1": {"Vzz_1e21_V_per_m2": 4.03, "asymmetry": 0.02, "isotope": "2H", "quadrupole_coupling_size_MHz": 0.279, "highest_NQR_line_MHz": 0.21}, "H2": {"Vzz_1e21_V_per_m2": 4.3, "asymmetry": 0.03, "isotope": "2H", "quadrupole_coupling_size_MHz": 0.297, "highest_NQR_line_MHz": 0.225}, "H3": {"Vzz_1e21_V_per_m2": 3.82, "asymmetry": 0.09, "isotope": "2H", "quadrupole_coupling_size_MHz": 0.264, "highest_NQR_line_MHz": 0.204}, "H4": {"Vzz_1e21_V_per_m2": 2.79, "asymmetry": 0.01, "isotope": "2H", "quadrupole_coupling_size_MHz": 0.193, "highest_NQR_line_MHz": 0.145}, "H5": {"Vzz_1e21_V_per_m2": 2.8, "asymmetry": 0.12, "isotope": "2H", "quadrupole_coupling_size_MHz": 0.193, "highest_NQR_line_MHz": 0.151}, "H6": {"Vzz_1e21_V_per_m2": 3.04, "asymmetry": 0.01, "isotope": "2H", "quadrupole_coupling_size_MHz": 0.21, "highest_NQR_line_MHz": 0.158}, "H7": {"Vzz_1e21_V_per_m2": 2.91, "asymmetry": 0.01, "isotope": "2H", "quadrupole_coupling_size_MHz": 0.201, "highest_NQR_line_MHz": 0.152}, "H8": {"Vzz_1e21_V_per_m2": 2.93, "asymmetry": 0.01, "isotope": "2H", "quadrupole_coupling_size_MHz": 0.203, "highest_NQR_line_MHz": 0.152}, "Cd1": {"Vzz_1e21_V_per_m2": -3.0, "asymmetry": 0.73}, "Cd2": {"Vzz_1e21_V_per_m2": 5.12, "asymmetry": 0.26}, "S1": {"Vzz_1e21_V_per_m2": 0.81, "asymmetry": 0.04, "isotope": "33S", "quadrupole_coupling_size_MHz": 1.36, "highest_NQR_line_MHz": 0.681}, "S2": {"Vzz_1e21_V_per_m2": -1.17, "asymmetry": 0.62, "isotope": "33S", "quadrupole_coupling_size_MHz": 1.97, "highest_NQR_line_MHz": 1.04}, "O1": {"Vzz_1e21_V_per_m2": 13.2, "asymmetry": 0.29, "isotope": "17O", "quadrupole_coupling_size_MHz": 8.18, "highest_NQR_line_MHz": 2.41}, "O2": {"Vzz_1e21_V_per_m2": 13.5, "asymmetry": 0.09, "isotope": "17O", "quadrupole_coupling_size_MHz": 8.37, "highest_NQR_line_MHz": 2.51}, "O3": {"Vzz_1e21_V_per_m2": 10.1, "asymmetry": 0.26, "isotope": "17O", "quadrupole_coupling_size_MHz": 6.24, "highest_NQR_line_MHz": 1.85}, "O4": {"Vzz_1e21_V_per_m2": 10.6, "asymmetry": 0.15, "isotope": "17O", "quadrupole_coupling_size_MHz": 6.56, "highest_NQR_line_MHz": 1.96}, "O5": {"Vzz_1e21_V_per_m2": 13.2, "asymmetry": 0.14, "isotope": "17O", "quadrupole_coupling_size_MHz": 8.18, "highest_NQR_line_MHz": 2.44}, "O6": {"Vzz_1e21_V_per_m2": 13.6, "asymmetry": 0.2, "isotope": "17O", "quadrupole_coupling_size_MHz": 8.43, "highest_NQR_line_MHz": 2.51}, "O7": {"Vzz_1e21_V_per_m2": -11.2, "asymmetry": 1.0, "isotope": "17O", "quadrupole_coupling_size_MHz": 6.96, "highest_NQR_line_MHz": 1.84}, "O8": {"Vzz_1e21_V_per_m2": 13.9, "asymmetry": 0.1, "isotope": "17O", "quadrupole_coupling_size_MHz": 8.62, "highest_NQR_line_MHz": 2.58}, "O9": {"Vzz_1e21_V_per_m2": 13.6, "asymmetry": 0.21, "isotope": "17O", "quadrupole_coupling_size_MHz": 8.42, "highest_NQR_line_MHz": 2.51}, "O10": {"Vzz_1e21_V_per_m2": 13.3, "asymmetry": 0.11, "isotope": "17O", "quadrupole_coupling_size_MHz": 8.23, "highest_NQR_line_MHz": 2.46}}}, "structure": {"cell": {"a": 18.59, "b": 7.877, "c": 9.93}, "sites": [["N", "8b", 0.1881, 0.0467, -0.0126], ["H", "4a", 0, 0.1799, 0.5259], ["H", "4a", 0, 0.4757, 0.7751], ["H", "8b", 0.0963, 0.1706, 0.7219], ["H", "8b", 0.1737, 0.0308, 0.5666], ["H", "8b", 0.1759, 0.2453, 0.7215], ["H", "8b", 0.176, 0.1707, 0.0091], ["H", "8b", 0.1602, 0.0053, 0.9042], ["H", "8b", 0.242, -0.0355, 0.4662], ["Cd", "4a", 0, 0.1882, 0.2631], ["Cd", "8b", 0.0901, 0.4521, 0.5566], ["S", "4a", 0, 0.1971, 0.9287], ["S", "8b", 0.1796, 0.2903, 0.2727], ["O", "4a", 0, 0.0762, 0.0431], ["O", "4a", 0, 0.1011, 0.7985], ["O", "4a", 0, 0.2858, 0.4758], ["O", "4a", 0, 0.4576, 0.1934], ["O", "8b", 0.0653, 0.3042, 0.9307], ["O", "8b", 0.1234, 0.1545, 0.2737], ["O", "8b", 0.1342, 0.2133, 0.6635], ["O", "8b", 0.1648, 0.4161, 0.3799], ["O", "8b", 0.1796, 0.3759, 0.1391], ["O", "8b", 0.2496, 0.2096, 0.2968]], "relaxed_in": "r²SCAN+rVV10", "starting_structure": "a measured one from the Crystallography Open Database"}, "ground_state": {"method": "r²SCAN+rVV10", "program": "dft", "energy_above_hull_meV_per_atom": 0, "magnetic_order": "none"}, "notes_on_the_results": {"notes": ["By Löwdin's projections, N's p orbital along the axis of Vzz holds 1.41 electrons, and the two across it 1.41 each on average. These counts move charge from anions to cations, so they compare only between sites with like neighbours, and to about 0.03 electron. In our tests an imbalance of under 0.2 electron followed the gradient poorly.", "Where the asymmetry is near 1, Vzz's sign and axis say little."]}, "run_times": {"this_property": ["r²SCAN+rVV10 single point with electric field gradients (76 atoms, 48 k-points): 37 s on 16 vCPUs (AMD EPYC).", "r²SCAN+rVV10 single point (76 atoms, 48 k-points): 77 s on 16 vCPUs (Intel Xeon).", "Together these used 30 vCPU-minutes."]}}